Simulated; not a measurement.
{"series": "The resistance of grain boundaries in V (bcc): the misorientation of the (114) twin, on other planes through [1-10]", "what_changes": "the plane's inclination to (114). A member keeps its usual name, which may be another description of the same boundary.", "about": "These values are gathered from the members' own records, and the series may have further members that aren't given here. A pair of members is compared in the methods that have both. The methods disagree on it if two put it in opposite orders, each by more than any stated margin, and it's otherwise too close to tell if one is within that margin. Signs are counted likewise. A percentage is null where the mean size is within the margin. Agreement between methods doesn't show that they're right.", "quantities": [{"quantity": "the specific resistance at 300 K, in fΩ m²", "methods_and_checks": ["The resistance leaves out the perfect crystals' ballistic one. This method missed its lab check. As a share of what measured polycrystals show for each boundary crossed, which is itself uncertain by up to twofold, the median resistance of clean coincidence boundaries was about 90% in Al, 20% in Cu and 20% in Ni. Against less certain measurements it was about 50% in Au and 80% in Mo. Aluminium's coherent twin resisted 9 times as much as in its one measurement, in each of two programs. Earlier studies by this method missed too, as real boundaries in bulk metals resisted more than the calculated ones."], "members": [{"member": "Σ9 (114)[1-10] symmetric tilt boundary, at 0°"}, {"member": "Σ9 (552)/(-1-12)[1-10] asymmetric tilt boundary, at 54.7°"}, {"member": "Σ9 (221)[1-10] symmetric tilt boundary, at 90.0°"}]}]}